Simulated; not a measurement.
{"formula": "K2PbO3", "space_group": "Cmc2_1", "property": "lattice thermal conductivity", "of": {"temperature_K": 300}, "method": {"name": "the phonons' Boltzmann equation with three-phonon, four-phonon and isotope scattering, and wave-like tunnelling between branches, on forces from r²SCAN", "program": "The DFT code, phono3py 4.13 and FourPhonon 1.3, with our own scripts for the force constants", "known_error": "In our test of r²SCAN near 300 K on 7 crystals with such strongly damped phonons, it was typically a factor of 1.4 from the measured value, and mostly too low."}, "notes": ["The crystal is taken as perfectly ordered, and any mixing of its elements on one kind of site, as in a solid solution, would usually lower the conductivity, and greatly if their masses differ widely.", "The conductivity is a mean over directions, for the perfect lattice as it is at 0 K, whether or not that survives to this temperature.", "The force constants were fitted to the forces in 118 randomly displaced supercells, with Born charges found by perturbation theory with r²SCAN.", "The strongest bonds set the cubic forces' share, which says little of a loosely held atom.", "The carriers' medians are weighted by the heat that each mode carries, and that of the free path needn't be the product of the other two. These medians follow whichever modes still carry the heat, so more scattering can raise them.", "The carriers' speed along a direction is only its part that way, and the figures that name no direction are of the mean.", "Branches are counted from the lowest at each wavevector.", "The phonons' mesh has 810 wavevectors, and a listed mode's share of the heat is that of all its equivalent wavevectors together. The modes nearest Γ also stand for the longer waves that the mesh misses, so their shares, and those of the lowest frequencies, depend on the mesh. The four-phonon rates are sampled at random, so the lifetime and share of a mode that is scattered mostly that way can be far off.", "Tunnelling between branches is in the conductivity, and is left out of the shares of the heat and of the medians.", "An element's sites are numbered in the order in which the structure lists them.", "Wavevectors q are in the reciprocal axes of the conventional cell.", "The vibrations are calculated without spin–orbit coupling, which can shift them with such heavy atoms.", "The remaining notes are on the crystal's structure and ground state.", "A real form can lie above another if it is made at high pressure or temperature. DFT can also misrank two forms, as r²SCAN puts rutile above anatase, and hcp Co above bcc.", "The gap in r²SCAN is typically 20 to 30% too narrow, by our tests."], "caution": "Some of these results are doubtful; see the notes after them.", "values": {"conductivity_W_per_m_K": 1.7, "conductivity_by_axis_W_per_m_K": {"a": 1.4, "b": 1.2, "c": 2.6}, "isotopically_pure_conductivity_W_per_m_K": 1.7, "conductivity_in_100_nm_grains_W_per_m_K": 1.4, "conductivity_by_axis_within_one_100_nm_grain_W_per_m_K": {"a": 1.1, "b": 1.0, "c": 2.2}, "frequency_below_which_heat_is_carried_in_100_nm_grains_cm-1": {"50%": 49, "90%": 359}, "percent_of_heat_by_the_lowest_three_branches_in_100_nm_grains": 61, "lattice_thermal_diffusivity_mm2_per_s": 0.88, "isochoric_heat_capacity_MJ_per_m3_K": 1.96, "heat_carriers": {"median_free_path_nm": 9.4, "median_speed_km_per_s": 1.9, "median_lifetime_ps": 4.8, "percent_of_heat_capacity_that_carries_half_the_heat": 1.5}, "heat_carriers_along_the_best_direction": {"median_speed_km_per_s": 2.0, "median_lifetime_ps": 3.3, "percent_of_heat_capacity_that_carries_half_the_heat": 1.9}, "heat_carriers_along_the_worst_direction": {"median_speed_km_per_s": 1.3, "median_lifetime_ps": 6.3, "percent_of_heat_capacity_that_carries_half_the_heat": 0.61}, "frequency_below_which_heat_is_carried_cm-1": {"50%": 43, "90%": 333}, "percent_of_heat_by_frequency_cm-1": {"0 to 50": 59, "50 to 100": 15, "100 to 150": 10, "150 to 200": 2, "200 to 250": 1, "250 to 300": 1, "300 to 350": 2, "350 to 400": 4, "400 to 450": 3, "over 450": 2}, "percent_of_heat_by_branch": {"1": 16, "2": 29, "3": 23, "4": 2, "5": 1, "6": 1, "7 to 36": 28}, "modes_that_carry_the_most_heat": [{"branch": 3, "at": "q = (0, 0, 1/9)", "equivalent_wavevectors": 2, "frequency_cm-1": 30, "speed_km_per_s": 4.7, "lifetime_ps": 24, "percent_of_heat": 3.2}, {"branch": 2, "at": "q = (1/5, 1/9, 1/9)", "equivalent_wavevectors": 8, "frequency_cm-1": 27, "speed_km_per_s": 2.6, "lifetime_ps": 24, "percent_of_heat": 2.9}, {"branch": 3, "at": "q = (0, 1/9, 1/9)", "equivalent_wavevectors": 4, "frequency_cm-1": 34, "speed_km_per_s": 4.3, "lifetime_ps": 15, "percent_of_heat": 2.7}, {"branch": 2, "at": "q = (1/5, 0, 1/9)", "equivalent_wavevectors": 4, "frequency_cm-1": 25, "speed_km_per_s": 2.9, "lifetime_ps": 31, "percent_of_heat": 2.6}, {"branch": 3, "at": "q = (1/5, 0, 0)", "equivalent_wavevectors": 2, "frequency_cm-1": 25, "speed_km_per_s": 3.8, "lifetime_ps": 28, "percent_of_heat": 2.5}, {"branch": 3, "at": "q = (1/5, 1/9, 0)", "equivalent_wavevectors": 4, "frequency_cm-1": 30, "speed_km_per_s": 3.5, "lifetime_ps": 16, "percent_of_heat": 2.0}, {"branch": 3, "at": "q = (1/5, 1/9, 1/9)", "equivalent_wavevectors": 8, "frequency_cm-1": 37, "speed_km_per_s": 3.6, "lifetime_ps": 8.0, "percent_of_heat": 1.9}, {"branch": 3, "at": "q = (1/5, 0, 1/9)", "equivalent_wavevectors": 4, "frequency_cm-1": 33, "speed_km_per_s": 4.0, "lifetime_ps": 10.0, "percent_of_heat": 1.6}], "heat_capacity_weighted_anharmonic_linewidth_percent_of_frequency": 4.8, "cubic_forces_at_classical_thermal_displacements_percent_of_harmonic": 22, "four_phonon_percent_of_heat_carrying_phonons_scattering": 15, "tunnelling_percent_of_conductivity": 15}, "structure": {"cell": {"a": 10.632, "b": 6.966, "c": 6.007}, "sites": [["K", "8b", 0.1627, 0.1381, 0], ["Pb", "4a", 0, 0.4007, 0.4679], ["O", "4a", 0, 0.1251, 0.3581], ["O", "8b", 0.1332, 0.4656, 0.733]], "relaxed_in": "r²SCAN", "starting_structure": "a calculated one from the Materials Project"}, "ground_state": {"method": "r²SCAN", "program": "dft", "energy_above_hull_meV_per_atom": 29, "magnetic_order": "none"}, "notes_on_the_results": {"notes": ["The conductivity would be 17% higher without four-phonon scattering, and 1% lower in the relaxation-time approximation.", "Our own correction for the longest sound waves, which phono3py's mesh samples poorly, gives 10% of the conductivity.", "The grains' walls are taken to scatter every phonon. The conductivity in grains includes 0.26 W/(m K) of tunnelling, which was calculated again with the walls' scattering added to the modes' widths. The values by axis within one grain include tunnelling.", "Tunnelling isn't calculated again for the mean values without four-phonon scattering and with one isotope of each element, but is held at 0.26 W/(m K).", "By the fitted force constants, the lowest optical mode at Γ is 76 cm⁻¹, with 52% of its kinetic energy on K, 25% on Pb and 23% on O (14% on O2); and the lowest mode of the waves that double the cell, at the zone-boundary point q = (1, 0, 0), is 40 cm⁻¹, with 43% of its kinetic energy on O (43% on O2), 32% on K and 25% on Pb. Under 40 cm⁻¹ the fit can be off by tens of cm⁻¹, and can hide a weak instability. A mode can be low because its atoms are heavy, so these shares needn't show which atom is held most loosely.", "At 300 K its phonons are strongly damped. Heat then also shifts their frequencies, which is left out, and can change the value by a third or more.", "A separate calculation of its harmonic spectrum, by frozen waves, found no imaginary mode at its own wavevectors.", "The remaining notes are on the crystal's structure and ground state.", "The crystal lies 29 meV per atom above another structure of this formula, a measured one (COD 1527292) in space group P6_3/mcm."]}, "run_times": {"this_property": ["Drawing of randomly displaced supercells: 2 s on 4 vCPUs (Intel Xeon).", "r²SCAN single point, 122 runs: from 10 s (36 atoms, 2×2×2 k-mesh) to 2.3 min (60 atoms, 6 k-points) on 4 vCPUs, summing to 68 min.", "r²SCAN DFPT permittivity and Born charges with their ground state (12 atoms, 72 k-points, further k-points of its own for the field's response): 38 s on 4 vCPUs (Intel Xeon Platinum 8488C).", "phono3py and FourPhonon, phonon Boltzmann transport with three-phonon scattering and randomly sampled four-phonon processes, after a fit of force constants to given forces (12 atoms, 810 three-phonon q-points): 4.2 min on 16 vCPUs (AMD EPYC).", "Together these used 5.7 vCPU-hours."]}}